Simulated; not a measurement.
{"formula": "C18H16O3", "space_group": "P-1", "property": "refractive index and optical absorption", "method": {"name": "r²SCAN+rVV10 by independent particles, moved to HSE06's gap, without excitons, local fields, phonons or spin–orbit coupling", "program": "dft", "known_error": "In our tests on three crystals of molecules or rare-gas atoms the refractive index was 6 to 9% too high, partly because their relaxed cells are denser than the measured ones."}, "notes": ["Local fields, which are strong in a molecule or a molecular ion, would lower the index most along its bonds, and can halve the birefringence, though they hardly changed a carbonate's.", "The onsets rest on HSE06's gap, which is too narrow in such crystals, and leave out excitons, which lower a real edge and so take back much of that error, or reverse it. In our two tests, that gap lay 0.3 and 0.4 eV above the measured edge of absorption.", "Coordinates of k are in the reciprocal axes of the conventional cell.", "The remaining notes are on the crystal's structure and ground state.", "In a crystal of molecules, the gap in r²SCAN+rVV10 was typically 35 to 45% narrower than by G₀W₀ in our tests."], "caution": "The crystal's structure or ground state is in some doubt; see the notes after the results.", "structure": {"cell": {"a": 8.503, "b": 8.943, "c": 9.973, "alpha": 99.79, "beta": 110.85, "gamma": 100.45}, "sites": [["C", "2i", -0.0015, 0.1991, 0.1255], ["C", "2i", 0.0496, 0.6604, 0.8577], ["C", "2i", 0.0231, 0.4496, 0.2794], ["C", "2i", 0.1224, 0.1733, 0.2477], ["C", "2i", 0.1474, 0.4208, 0.4002], ["C", "2i", 0.1891, 0.1951, 0.7657], ["C", "2i", 0.2353, 0.8366, 0.6027], ["C", "2i", 0.1989, 0.2823, 0.3848], ["C", "2i", 0.2402, 0.9711, 0.3445], ["C", "2i", 0.2186, 0.293, 0.901], ["C", "2i", 0.2759, 0.0071, 0.6073], ["C", "2i", 0.2798, 0.0685, 0.4931], ["C", "2i", 0.3094, 0.1126, 0.752], ["C", "2i", 0.3332, 0.2426, 0.5075], ["C", "2i", 0.3713, 0.315, 0.0258], ["C", "2i", 0.4125, 0.4329, 0.1676], ["C", "2i", 0.4586, 0.128, 0.8779], ["C", "2i", 0.511, 0.7708, -0.0119], ["H", "2i", -0.0169, 0.5576, 0.2919], ["H", "2i", 0.0582, 0.8876, 0.9803], ["H", "2i", 0.0717, 0.1819, 0.6686], ["H", "2i", 0.1458, 0.6385, 0.9529], ["H", "2i", 0.1496, 0.8121, 0.6602], ["H", "2i", 0.1787, 0.7607, 0.4908], ["H", "2i", 0.1217, 0.3535, 0.9101], ["H", "2i", 0.2068, 0.5059, 0.5073], ["H", "2i", 0.3566, 0.8073, 0.6624], ["H", "2i", 0.3453, 0.3094, 0.6144], ["H", "2i", 0.3918, 0.7567, 0.8926], ["H", "2i", 0.2963, 0.4642, 0.1729], ["H", "2i", 0.4206, 0.7557, 0.4359], ["H", "2i", 0.4968, 0.4593, 0.8257], ["H", "2i", 0.4734, 0.3911, 0.2653], ["H", "2i", 0.4466, 0.9358, 0.1297], ["O", "2i", 0.1715, 0.0341, 0.2279], ["O", "2i", 0.2622, 0.8412, 0.3127], ["O", "2i", 0.4948, 0.2814, 0.491]], "relaxed_in": "r²SCAN+rVV10", "starting_structure": "a measured one from the Crystallography Open Database"}, "values": {"refractive_index_at_long_wavelengths": 1.77, "electronic_permittivity": 3.14, "refractive_index_at_589_nm": 1.82, "refractive_index_at_589_nm_by_polarisation": {"at 38° from a": 1.61, "at 28° from b": 1.9, "nearly perpendicular to the ab plane": 1.93}, "birefringence_at_long_wavelengths": 0.286, "birefringence_at_589_nm": 0.326, "abbe_number": 22, "onset_of_direct_absorption_at_1_per_μm_eV": 4.21, "onset_above_band_gap_eV": 0.01, "onset_of_direct_absorption_at_10_per_μm_eV": 4.24, "direct_absorption_at_589_nm_per_μm": 0, "efficiency_of_an_ideal_solar_cell_0.5_μm_thick_by_direct_absorption_percent": 0.0}, "ground_state": {"method": "r²SCAN+rVV10", "program": "dft", "energy_above_hull_meV_per_atom": 189, "magnetic_order": "none"}, "notes_on_the_results": {"notes": ["Every transition is moved up by 0.80 eV, which makes the least direct gap 4.21 eV, as in HSE06. That is also its band gap, to within 0.02 eV.", "The transition across r²SCAN+rVV10's least direct gap, at the zone-boundary point k = (0, 0.5, −0.5), is weak: its Kane energy 2|p|²/m is 0.59 eV, as a mean over polarisations. That is summed over the 2 transitions within about 0.03 eV of the lowest. The first transition at that point whose mean Kane energy is 1 eV or more lies 1.25 eV higher. But absorption is strong just above that gap, so the transition across the least direct gap doesn't describe the edge.", "Some polarisation reaches 1 per μm at 4.21 eV, and at 4.35 eV all of them do, a spread of 0.13 eV. The first polarisation lies at 29° from c and the last at 38° from a, 86° apart.", "Up to 11 eV, the mean ε₂, smoothed by 0.1 eV, has peaks of 1.7 at 4.4 eV, 5.3 at 6.1 eV and 1.0 at 7.8 eV.", "The remaining notes are on the crystal's structure and ground state.", "The crystal's relaxation moved far from the starting structure.", "Its volume ends 9% smaller and its cell's a ends 6% shorter than in the measured structure from which it began. The calculation leaves out thermal and zero-point expansion."]}, "run_times": {"this_property": ["HSE06 single point with band energies (74 atoms, 12 k-points, bands at 8 k-points): 17 s on 32 vCPUs (AMD EPYC).", "r²SCAN+rVV10 single point with independent-particle optics (74 atoms, 36 k-points, 276 bands, k·p interpolation between the k-points): 48 s on 16 vCPUs (AMD EPYC).", "r²SCAN+rVV10 single point with independent-particle optics (74 atoms, 36 k-points, 1 k-point for the optics, 101 empty bands): 44 s on 16 vCPUs (AMD EPYC).", "Together these used 34 vCPU-minutes."]}}